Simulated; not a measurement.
{"material": "amorphous SiO₂/largely crystalline HfO₂ with an oxide layer of 75% Ba and 25% Ga", "family": "dipole layers between amorphous silica and largely crystalline hafnia", "design": {"dopant": "Ba", "codopant": "Ga", "share": 25}, "added_cations_1e14_per_cm2": {"Ba": 5.44, "Ga": 1.81}, "method": "Learned potentials made this structure. NEP89 quenched the two films, and PET-MAD relaxed them, and then, with every mass set to 25 u, melted the middle of the stack at 5000 K, held it at 3200 K for 4.5 ps, cooled it to 1400 K in 9 ps and then to 100 K, and relaxed it. r²SCAN at 500 eV (PAW, Γ point, dipole correction) then relaxed it for up to 12 steps, towards 0.12 eV/Å. Atoms tagged 0 stayed where the potentials put them, and those tagged 2 moved as one body. The undoped stacks' and crystalline oxides' values were calculated beforehand in the DFT code, with the same PAW files. A threshold shift is the vacuum step of a blank, which is the same stack with a layer of HfO₂, less this stack's.", "check_against_measurements": "This method missed its check: for six elements, differences between mean shifts were 0.32 V off, where 0.25 was allowed and predicting no change gives 0.44. That supports a large change's direction, and not its size. The other quantities are unchecked. No measured shift was compared for Ba. No measured shift was compared for Ga.", "limits": "There is no silicon channel, gate metal or fixed charge, and the layer was put at the interface by hand. The potentials have no explicit long-range electrostatics. PET-MAD's energies favour large dipoles more than r²SCAN's do, so it probably exaggerates differences between layers. The slab's free faces can set its gap. The melt's height is fixed by an assumed volume for each oxide, which the added thickness mostly repeats.", "note": "This is one small glass. Its step scatters from glass to glass by 0.6 to 1.2 V, depending on the layer, so only the mean of many is a prediction. A state's shares are as the DFT code divides it among the atoms, and another division would give other shares.", "zero_of_the_shifts": "The blank only adds HfO₂ to HfO₂, which should shift nothing, yet its vacuum step lies 0.26 ± 0.05 V from that of the stack with no layer, for an unknown cause. So the zero of these shifts is unsure by about that much, and those from the blank were mostly more negative than the measured ones.", "threshold_shift_of_all_cells_V": {"mean": -0.986, "standard_error": 0.088, "cells": 128, "mean_from_the_stack_with_no_layer": -0.721}, "r2SCAN": {"vacuum_step_hafnia_less_silica_eV": -0.383, "slab_gap_eV": 3.951, "highest_filled_state_shares": {"O": 0.94, "Si": 0.0, "Hf": 0.04, "Ba": 0.02, "Ga": 0.0}, "lowest_empty_state_shares": {"O": 0.61, "Si": 0.14, "Hf": 0.03, "Ba": 0.07, "Ga": 0.15}, "threshold_shift_V": -1.21, "largest_force_left_eV_per_angstrom": 2.174, "dopants": {"Ba": {"effective_coordination_number": 5.47, "oxygen_bond_angstrom": 2.683, "share_of_its_oxygens_on_Si": 0.42, "share_of_its_oxygens_on_Hf": 0.68}, "Ga": {"effective_coordination_number": 3.83, "oxygen_bond_angstrom": 1.855, "share_of_its_oxygens_on_Si": 0.62, "share_of_its_oxygens_on_Hf": 0.38}}, "Si_O_Si_bridges": 43, "oxygens_on_one_Si": 10, "O_O_bonds": 0}, "structure_from_the_learned_potentials": {"cell_angstrom": [10.5, 10.5, 29.0], "elements": "O O O Si O O Si O O Si Si Si O O Si Si O Si O Si O Si Si Si O O Si O Si O O O Si Si O O Si O O Si O O Si O O O O O O O O O O Si O Si Si O O Si O O O O O O O O Si O O O O O O O Hf Hf Hf Hf Hf Hf O Hf O Hf O O O O Hf O Hf O O O Hf O O Hf O O O O O O Hf Hf O O O O Hf Hf O O O O O O O O O O Hf O O O O O Hf Hf Hf Hf O Hf O Hf O O O O O Hf O Ba Ba Ba Ba O Ba O Ga O O O O Ba O O Ga", "tags": "10010000100000111011110111110010001010000100001011110011000110000111010121122221211111121222112222112211111121212121211121222121221122221212122111111111111111111", "positions_angstrom": [[0.328, 9.172, 14.28], [1.394, 6.51, 7.261], [8.62, 4.161, 5.004], [9.539, 7.499, 10.707], [8.257, 10.079, 8.543], [5.277, 7.773, 5.475], [3.845, 8.242, 6.043], [9.301, 0.424, 6.442], [2.072, 9.643, 12.46], [4.896, 7.31, 8.754], [1.675, 0.043, 8.629], [8.517, 4.153, 8.132], [9.757, 8.275, 7.175], [2.667, 0.768, 7.592], [7.171, 9.275, 9.705], [7.104, 3.896, 10.48], [6.903, 9.7, 13.48], [6.628, 7.547, 6.329], [4.254, 6.187, 9.669], [0.841, 8.639, 12.857], [3.977, 2.244, 9.686], [3.048, 0.078, 11.589], [4.367, 3.67, 6.046], [4.357, 5.897, 13.913], [7.03, 10.411, 10.873], [9.255, 6.205, 11.623], [9.073, 4.88, 12.552], [10.243, 8.678, 11.625], [2.022, 5.938, 5.878], [6.277, 7.185, 7.896], [5.622, 8.65, 9.576], [3.202, 4.806, 5.912], [3.911, 0.792, 6.581], [8.727, 9.536, 7.093], [6.495, 2.691, 9.519], [3.847, 7.892, 7.647], [6.158, 0.028, 12.296], [3.892, 2.138, 5.623], [4.679, 3.568, 7.636], [0.535, 7.675, 7.981], [0.061, 2.708, 6.172], [0.104, 4.314, 12.782], [7.195, 4.681, 5.674], [7.486, 8.92, 6.261], [1.434, 8.998, 8.225], [0.747, 5.16, 5.161], [4.584, 10.158, 11.884], [3.81, 9.864, 5.801], [8.117, 8.054, 10.19], [3.256, 4.264, 11.26], [1.405, 7.139, 13.008], [1.297, 2.817, 10.23], [7.202, 4.192, 7.212], [10.064, 4.243, 5.823], [8.195, 3.677, 11.716], [4.423, 5.385, 11.081], [5.148, 2.332, 8.564], [7.341, 6.294, 5.613], [0.371, 0.977, 8.428], [2.787, 2.774, 10.68], [2.344, 10.499, 10.104], [2.702, 7.331, 5.289], [9.688, 4.899, 7.274], [8.979, 2.593, 8.248], [5.714, 4.137, 5.196], [0.005, 7.148, 9.441], [5.881, 4.72, 11.066], [8.093, 4.782, 9.527], [9.943, 1.676, 7.296], [5.452, 4.726, 14.083], [5.21, 1.019, 7.577], [2.93, 1.686, 11.971], [9.91, 0.853, 23.996], [8.126, 9.285, 18.128], [7.904, 1.289, 18.823], [1.161, 3.247, 21.98], [2.913, 4.664, 22.462], [1.16, 2.001, 23.568], [8.166, 7.246, 23.572], [0.239, 0.635, 15.063], [6.413, 4.665, 22.461], [8.391, 3.028, 19.807], [5.218, 1.529, 18.902], [8.336, 8.284, 19.859], [9.446, 1.386, 13.742], [7.577, 0.986, 14.73], [6.942, 5.696, 16.442], [8.172, 8.495, 21.989], [2.055, 6.56, 17.053], [1.162, 5.774, 22.181], [9.913, 9.91, 22.474], [1.164, 8.496, 21.988], [1.161, 3.251, 19.888], [10.119, 7.323, 19.524], [9.916, 8.542, 23.951], [2.912, 8.544, 23.944], [8.162, 1.999, 23.566], [2.91, 3.296, 23.937], [4.542, 4.196, 18.172], [6.415, 5.266, 18.367], [9.911, 3.295, 23.942], [4.661, 0.526, 22.178], [7.503, 6.653, 19.219], [6.356, 9.398, 20.191], [6.238, 1.502, 12.952], [4.886, 6.685, 18.733], [4.444, 8.403, 19.779], [3.01, 5.673, 18.492], [4.664, 5.778, 22.173], [4.593, 7.182, 14.798], [6.41, 3.295, 23.932], [2.968, 4.56, 20.38], [2.91, 9.912, 22.471], [6.358, 0.074, 18.223], [2.917, 6.101, 23.99], [6.405, 4.084, 20.246], [8.164, 0.522, 22.182], [9.903, 4.353, 20.368], [0.288, 1.497, 16.867], [10.212, 1.933, 19.442], [2.912, 0.856, 23.993], [2.624, 7.263, 19.714], [1.16, 0.524, 22.183], [4.659, 3.252, 21.978], [6.411, 9.913, 22.47], [2.751, 2.047, 19.879], [6.414, 6.102, 23.989], [2.917, 9.692, 20.338], [8.168, 3.246, 21.98], [8.164, 5.775, 22.178], [9.677, 0.378, 18.107], [4.494, 3.067, 19.884], [4.66, 2.002, 23.562], [4.665, 7.248, 23.568], [9.912, 6.1, 23.994], [9.913, 4.662, 22.466], [1.488, 4.258, 18.247], [1.164, 7.247, 23.573], [8.086, 4.054, 18.21], [6.415, 8.544, 23.942], [9.86, 9.786, 20.329], [4.663, 8.5, 21.986], [6.409, 0.855, 23.991], [1.1, 8.628, 19.824], [4.649, 9.364, 18.039], [10.0, 5.689, 17.599], [2.695, 8.469, 15.765], [4.213, 2.387, 14.365], [6.919, 8.166, 15.606], [8.375, 5.257, 13.933], [2.815, 0.861, 17.723], [0.861, 9.621, 18.088], [1.501, 5.37, 13.119], [7.115, 2.784, 15.291], [8.945, 0.048, 15.994], [4.307, 6.379, 12.32], [2.239, 0.788, 15.067], [9.861, 1.533, 11.166], [6.261, 0.261, 16.192], [2.94, 5.004, 14.098], [7.043, 4.554, 15.021]]}, "structure_after_r2SCAN": {"cell_angstrom": [10.5, 10.5, 29.0], "elements": "O O O Si O O Si O O Si Si Si O O Si Si O Si O Si O Si Si Si O O Si O Si O O O Si Si O O Si O O Si O O Si O O O O O O O O O O Si O Si Si O O Si O O O O O O O O Si O O O O O O O Hf Hf Hf Hf Hf Hf O Hf O Hf O O O O Hf O Hf O O O Hf O O Hf O O O O O O Hf Hf O O O O Hf Hf O O O O O O O O O O Hf O O O O O Hf Hf Hf Hf O Hf O Hf O O O O O Hf O Ba Ba Ba Ba O Ba O Ga O O O O Ba O O Ga", "tags": "10010000100000111011110111110010001010000100001011110011000110000111010121122221211111121222112222112211111121212121211121222121221122221212122111111111111111111", "positions_angstrom": [[-0.045, 9.279, 14.152], [1.394, 6.51, 7.261], [8.62, 4.161, 5.004], [9.5, 7.506, 10.681], [8.257, 10.079, 8.543], [5.277, 7.773, 5.475], [3.845, 8.242, 6.043], [9.301, 0.424, 6.442], [1.973, 9.657, 12.571], [4.896, 7.31, 8.754], [1.675, 0.043, 8.629], [8.517, 4.153, 8.132], [9.757, 8.275, 7.175], [2.667, 0.768, 7.592], [7.139, 9.298, 9.672], [7.071, 4.055, 10.515], [6.695, 9.797, 13.235], [6.628, 7.547, 6.329], [4.149, 6.185, 9.569], [0.67, 8.688, 12.852], [3.973, 2.054, 9.634], [2.898, 0.05, 11.597], [4.367, 3.67, 6.046], [4.018, 5.884, 13.728], [6.894, 10.524, 10.705], [9.21, 6.255, 11.653], [8.888, 5.051, 12.704], [10.226, 8.714, 11.524], [2.022, 5.938, 5.878], [6.277, 7.185, 7.896], [5.601, 8.635, 9.566], [3.202, 4.806, 5.912], [3.911, 0.792, 6.581], [8.727, 9.536, 7.093], [6.427, 2.839, 9.567], [3.847, 7.892, 7.647], [5.941, 0.112, 12.067], [3.892, 2.138, 5.623], [4.679, 3.568, 7.636], [0.535, 7.675, 7.981], [0.061, 2.708, 6.172], [-0.21, 4.496, 13.259], [7.195, 4.681, 5.674], [7.486, 8.92, 6.261], [1.434, 8.998, 8.225], [0.747, 5.16, 5.161], [4.43, 10.078, 11.706], [3.81, 9.864, 5.801], [8.075, 8.09, 10.2], [3.557, 4.091, 11.122], [1.198, 7.231, 13.147], [1.38, 2.89, 10.13], [7.202, 4.192, 7.212], [10.064, 4.243, 5.823], [8.057, 3.839, 11.842], [4.392, 5.429, 10.997], [5.148, 2.332, 8.564], [7.341, 6.294, 5.613], [0.371, 0.977, 8.428], [2.853, 2.726, 10.629], [2.173, 10.463, 10.144], [2.702, 7.331, 5.289], [9.688, 4.899, 7.274], [8.979, 2.593, 8.248], [5.714, 4.137, 5.196], [-0.049, 7.129, 9.41], [5.964, 5.095, 10.946], [8.187, 4.769, 9.548], [9.943, 1.676, 7.296], [5.185, 4.756, 13.725], [5.21, 1.019, 7.577], [2.835, 1.659, 11.942], [8.973, 0.783, 23.519], [7.175, 9.21, 17.68], [7.018, 1.251, 18.392], [0.224, 3.176, 21.503], [1.976, 4.593, 21.984], [0.224, 1.931, 23.091], [7.229, 7.175, 23.094], [-0.287, 0.701, 14.918], [5.476, 4.594, 21.984], [7.462, 2.976, 19.39], [4.31, 1.522, 18.436], [7.341, 8.218, 19.422], [9.012, 1.507, 13.58], [7.11, 1.103, 14.471], [6.286, 5.804, 16.207], [7.235, 8.425, 21.512], [1.151, 6.132, 16.081], [0.225, 5.704, 21.704], [8.976, 9.84, 21.997], [0.227, 8.425, 21.511], [0.215, 3.191, 19.427], [9.067, 7.219, 19.036], [8.98, 8.472, 23.473], [1.975, 8.474, 23.467], [7.225, 1.928, 23.089], [1.973, 3.226, 23.459], [3.64, 4.13, 17.632], [5.471, 5.279, 17.983], [8.974, 3.224, 23.464], [3.724, 0.455, 21.7], [6.232, 6.68, 19.091], [5.41, 9.399, 19.75], [5.888, 1.585, 12.728], [3.851, 6.623, 18.095], [3.578, 8.289, 19.281], [2.054, 5.497, 17.798], [3.727, 5.708, 21.696], [4.16, 7.139, 14.695], [5.473, 3.225, 23.455], [2.056, 4.565, 19.833], [1.973, 9.842, 21.993], [5.499, 0.079, 17.77], [1.98, 6.031, 23.512], [5.444, 4.043, 19.792], [7.227, 0.452, 21.705], [8.99, 4.316, 19.893], [-0.432, 1.503, 16.752], [9.254, 1.856, 19.185], [1.975, 0.785, 23.515], [1.574, 7.214, 18.731], [0.223, 0.453, 21.706], [3.722, 3.181, 21.5], [5.474, 9.842, 21.992], [1.837, 2.022, 19.532], [5.477, 6.031, 23.511], [1.998, 9.483, 19.845], [7.231, 3.176, 21.503], [7.228, 5.704, 21.7], [8.831, 0.305, 17.804], [3.566, 3.055, 19.424], [3.723, 1.931, 23.085], [3.728, 7.178, 23.09], [8.976, 6.03, 23.516], [8.976, 4.591, 21.988], [0.522, 4.184, 17.749], [0.227, 7.176, 23.095], [7.156, 4.064, 17.839], [5.478, 8.473, 23.464], [8.925, 9.703, 19.836], [3.726, 8.43, 21.508], [5.472, 0.785, 23.513], [0.132, 8.455, 19.34], [3.824, 9.318, 17.609], [9.026, 5.574, 17.097], [2.286, 8.412, 15.661], [3.814, 2.436, 14.406], [6.557, 8.209, 15.193], [8.018, 5.609, 13.95], [1.956, 0.706, 17.512], [-0.048, 9.488, 17.652], [1.04, 5.574, 14.101], [6.813, 2.915, 15.116], [8.324, 0.014, 15.716], [4.018, 6.442, 12.164], [1.666, 1.01, 14.918], [9.87, 1.804, 11.124], [5.556, 0.389, 15.766], [2.733, 4.905, 14.016], [6.63, 4.662, 14.798]]}, "run_times": ["melt and quench of 2 cells with the learned potential PET-MAD, 64 runs (161 atoms): 2,061 to 5,702 s each on 4 vCPUs (AMD EPYC, Intel Xeon).", "r²SCAN relaxation, 128 runs (161 atoms): 118 to 1,322 s each on 16 vCPUs (AMD EPYC, Intel Xeon).", "HSE06 single point, 4 runs (161 atoms): 533 to 965 s each on 16 vCPUs (AMD EPYC, Intel Xeon)."]}